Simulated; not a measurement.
{"formula": "Ag2Te2Se", "space_group": "P-1", "property": "Bader charges", "method": {"name": "r²SCAN+rVV10, with Bader's analysis of the density", "program": "our DFT code", "known_error": "In our tests on over 100 crystals, our DFT code's and VASP's mean charges of an element differed by 0.01 e in the median, and by about 0.3 e at most, in perchlorates, where our DFT code's match a calculation with all the electrons."}, "notes": ["Sites are numbered by element in the order of the structure's list, and are given only where an element's atoms differ by 0.05 e or more.", "A Bader charge is not an oxidation state: in a salt it's usually smaller, and in an alloy it also counts how the atoms share the space.", "Our own script averages the atoms' charges, and gives any maximum of the density on a bond between two like atoms of a non-metal or metalloid to those atoms.", "Electrons between the atoms, as in an electride, count as an atom's unless the density has a maximum there.", "The values leave out spin–orbit coupling.", "The remaining notes are on the crystal's structure and ground state.", "r²SCAN+rVV10 puts Cu's and Ag's filled d levels too high, so such a compound's gap is typically 0.6 to 1.1 eV too narrow, and can close."], "structure": {"cell": {"a": 4.449, "b": 7.692, "c": 7.927, "alpha": 81.44, "beta": 76.19, "gamma": 81.99}, "sites": [["Ag", "2i", 0.0383, 0.1689, 0.0535], ["Ag", "2i", 0.4244, 0.1262, 0.3311], ["Te", "2i", 0.0856, 0.8695, 0.2992], ["Te", "2i", 0.2388, 0.6059, 0.6754], ["Se", "2i", 0.5007, 0.6393, 0.1223]], "relaxed_in": "r²SCAN+rVV10", "starting_structure": "a calculated one from the Alexandria database"}, "values": {"mean_charges_e": {"Ag": 0.16, "Te": 0.0, "Se": -0.33}, "charges_of_unlike_sites_e": {"Ag1": 0.2, "Ag2": 0.11}, "mean_basin_volumes_Å3": {"Ag": 20.8, "Te": 31.2, "Se": 25.5}}, "ground_state": {"method": "r²SCAN+rVV10", "program": "our DFT code", "energy_above_hull_meV_per_atom": 91, "magnetic_order": "none"}, "run_times": {"this_property": ["Our DFT code, r²SCAN+rVV10 single point with Bader charges (10 atoms, 378 k-points): 36 s on 16 vCPUs (AMD EPYC)."]}}